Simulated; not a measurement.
{"formula": "Co3PdSe8", "space_group": "C2/m", "property": "optical response and colour of a metal", "method": {"name": "r²SCAN+rVV10", "program": "dft", "known_error": "In our tests on 21 metals, its reflectance near 633 nm missed the measured one by 4 percentage points in the median, but by 19 to 28 in copper, TiN and AuAl₂, and in an earlier test by 38 in VN."}, "notes": ["The spectrum is that of independent particles, without local fields or spin–orbit coupling. The free electrons' damping isn't calculated, but taken as 0.1 eV. The transitions between bands are smeared by 0.1 eV, and their lifetimes, which would smooth peaks and dips, are left out.", "A reflectance is a flat surface's at normal incidence, and the colour is that of its mirror reflection in daylight. They and ε are means over polarisations. The film is free-standing and has that mean ε, and the sunlight is AM1.5G. The sphere is far smaller than the wavelength, and a value for a range is a mean over photon energy.", "Local fields would change ε most for light polarised perpendicular to its layers.", "The lowest plasmon is taken as the first energy at which ε₁ rises through zero with an ε₂ under 2, or under 5 if that zero is sharp. The strongest peak of energy loss can lie far higher. Over 8 eV ε₁ often grazes zero, so the plasmon can be many eV wide, and another zero could have counted. Its energy hasn't been tested against measurement."], "structure": {"cell": {"a": 10.052, "b": 7.091, "c": 7.899, "beta": 128.91}, "sites": [["Co", "2a", 0, 0, 0], ["Co", "4f", 0.25, 0.25, 0.5], ["Pd", "2b", 0, 0.5, 0], ["Se", "4i", 0.0474, 0, 0.3364], ["Se", "4i", 0.4486, 0, 0.6473], ["Se", "8j", 0.2109, 0.2381, 0.1727]], "relaxed_in": "r²SCAN+rVV10", "starting_structure": "a calculated one from the Alexandria database"}, "values": {"unscreened_plasma_energy_of_free_electrons_eV": 3.89, "least_unscreened_plasma_energy_over_polarisations_eV": 2.99, "polarisation_of_plasmon_and_onset": "in the direction in which the crystal conducts best", "lowest_plasmon_eV": 21.35, "interband_onset_eV": null, "reflectance_percent": {"450 nm": 53, "550 nm": 51, "633 nm": 51, "650 nm": 52}, "permittivity_at_633_nm": {"ε1": 0.72, "ε2": 18}, "interband_ε2": {"0.5 eV": 35, "0.75 eV": 27, "1 eV": 30, "1.25 eV": 24, "1.5 eV": 20, "2 eV": 18, "3 eV": 12, "5 eV": 5.4}, "colour_CIELAB": {"L*": 77, "a*": 0, "b*": -1, "C*": 1}, "sunlight_absorbed_by_an_opaque_piece_percent": 44, "daylight_through_a_10_nm_film_percent": 25, "width_of_hyperbolic_range_eV": 0.0, "absorption_of_a_small_sphere_in_water_um2_per_um3": {"400 to 700 nm": 16, "700 to 1350 nm": 5.7}, "mean_interband_ε2_from_800_to_2500_nm": 26}, "ground_state": {"method": "r²SCAN+rVV10", "program": "dft", "energy_above_hull_meV_per_atom": 42, "magnetic_order": "none"}, "notes_on_the_results": {"notes": ["The free electrons' plasma energy is 3.89 eV (4.4 perpendicular to the ab plane, 4.2 along b and 3.0 along a). The plasmon is given for light polarised in the direction in which the crystal conducts best. That polarisation's ε₁ first rises through zero at 1.95 eV, but with an ε₂ of 19 that is too damped to count as a plasmon. The lowest zero that is sharp, or has little loss, is the plasmon at 21.35 eV.", "For light polarised in the direction in which the crystal conducts best, the ε₂ of the transitions between bands is already over 1 at 0.3 eV, the lowest energy that is looked at, so no onset is given. A clear window, in which it stays under 1 just above the plasmon, is looked for only where the plasmon lies under 5 eV.", "At 633 nm, by axis, ε is −0.99 + 18i at 8° from c, 0.47 + 20i along b and 2.7 + 16i nearly perpendicular to the bc plane. Depending on the polarisation, the reflectance runs from 48 to 53%, a contrast of 6 points by the unrounded values.", "The absorption of a small sphere of it in water has no strong, clear peak between 0.5 and 5 eV, but rises to 87 μm² per μm³ by 5 eV. The sphere's plasmon needs ε₁ near −3.5 and a small ε₂.", "From 0.65 eV to 4.12 eV, ε₁ is negative for one polarisation and positive for another, and that is the widest of several such stretches. But to count as hyperbolic it has to be larger in size than ε₂ in both, and no such range is 0.05 eV wide. Within that stretch it comes nearest at 1.28 eV, where ε is −9.0 + 24i along b and 8.5 + 21i at 3° from a."]}, "run_times": {"this_property": ["r²SCAN+rVV10 single point with independent-particle optics (12 atoms, 294 k-points, 185 bands, k·p interpolation between the k-points): 2.0 min on 16 vCPUs (Intel Xeon)."]}}